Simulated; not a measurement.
{"formula": "Cd3ZnO4", "space_group": "Cmmm", "property": "infrared spectrum", "method": {"name": "r²SCAN, from the harmonic vibrations at Γ and the Born charges", "program": "dft", "known_error": "In our tests of r²SCAN on 200 measured infrared and Raman lines of 41 crystals, half of the frequencies were within 1.6% and nine in ten within 7%, soft ones worst, but no intensity was compared with a measurement."}, "notes": ["By symmetry, the optical modes are 2Ag + 2B1g + B2g + B3g, seen in Raman spectra alone; 4B1u + 5B2u + 5B3u, seen in infrared spectra alone; and Au, seen in neither.", "Only a few kinds of bond are examined in naming a mode's motion, so it may also stretch others.", "The lines are at their harmonic, transverse frequencies. Stability away from Γ wasn't calculated. Intensities are areas, averaged over directions and for a mole of the formula as it's written. A relative one has the largest as 100, and is null where symmetry forbids the line. Brackets give the direction of the field that is absorbed. Only the main shares of the kinetic energy are given.", "The remaining notes are on the crystal's structure and ground state.", "The gap of an oxide of Zn, Cd, In or tetravalent Sn in r²SCAN is often half the real one."], "caution": "Some of these results are doubtful; see the notes after them.", "values": {"infrared_active_lines": 14, "strongest_line_cm-1": null}, "structure": {"cell": {"a": 6.528, "b": 9.164, "c": 3.277}, "sites": [["Cd", "2a", 0, 0, 0], ["Cd", "4f", 0.25, 0.25, 0.5], ["Zn", "2b", 0.5, 0, 0], ["O", "4h", 0.2558, 0, 0.5], ["O", "4i", 0, 0.272, 0]], "relaxed_in": "r²SCAN", "starting_structure": "a calculated one from the Alexandria database"}, "ground_state": {"method": "r²SCAN", "program": "dft", "energy_above_hull_meV_per_atom": 71, "magnetic_order": "none"}, "notes_on_the_results": {"notes": ["In r²SCAN the least direct gap is only 0.10 eV, under our limit of 0.3 eV, below which the response to a field may not be converged. So the spectrum's numbers are only as calculated, and none but the number of lines counts as a value.", "The second strongest line, at 214 cm⁻¹, is 81% as strong as the strongest, so a small error could make them change places.", "The Born charges, as means over directions and each element's atoms, are 2.41 for Cd, 2.51 for Zn and −2.43 for O.", "The polar mode at 26 cm⁻¹ is so soft that a small error in the forces would move it far.", "The highest longitudinal wave lies at 509 cm⁻¹.", "The remaining notes are on the crystal's structure and ground state.", "Another structure of this formula, one from Alexandria in space group Pmn2_1, lies 9 meV per atom below the crystal."]}, "run_times": {"this_property": ["r²SCAN DFPT Γ-point phonons, permittivity and Born charges with their ground state (8 atoms, 384 k-points, further k-points of its own for the field's response): 59 s on 16 vCPUs (AMD EPYC).", "r²SCAN DFPT Γ-point phonons with their ground state (8 atoms, 1,458 k-points): 77 s on 16 vCPUs (AMD EPYC).", "Together these used 36 vCPU-minutes."]}}